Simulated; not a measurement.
{"formula": "CsCoF6", "space_group": "C2/m", "property": "altermagnetism and spin splitting", "method": {"name": "r²SCAN+U (U = 2.3 eV on Co)", "program": "dft", "known_error": "Its classing of a given order agreed with a second analysis for all 137 antiferromagnets in our tests, so it is as sure as the calculated order and structure."}, "notes": ["These values belong to the calculated collinear order, which may well not be the real one, and another order would have others.", "The remaining notes are on the crystal's structure and ground state.", "In our tests on five chlorides and bromides, the gap in r²SCAN with a U was up to 1.5 eV too narrow. We have tested no fluoride, whose gap may be several eV too narrow.", "r²SCAN+U can choose the wrong magnetic order, or give one to a crystal that really has none.", "With a U, an order of the d orbitals can distort a crystal far more than it really does."], "values": {"is_altermagnet": false, "largest_spin_moment_within_a_sphere_μB": 1.57}, "structure": {"cell": {"a": 9.983, "b": 5.535, "c": 6.098, "beta": 125.09}, "sites": [["Cs", "2a", 0, 0, 0], ["Co", "2d", 0, 0.5, 0.5], ["F", "4i", 0.4154, 0, 0.6864], ["F", "8j", 0.1398, 0.2778, 0.7102]], "relaxed_in": "r²SCAN+U (U = 2.3 eV on Co)", "starting_structure": "a calculated one, made by putting other elements into a structure from the Materials Project or the Crystallography Open Database and relaxing it with the learned potential PET-OMat"}, "ground_state": {"method": "r²SCAN+U", "program": "dft", "energy_above_hull_meV_per_atom": 0, "magnetic_order": "antiferromagnetic"}, "notes_on_the_results": {"notes": ["In the calculated order, spins are opposed in all of the Co–Co pairs at 5.53 Å and in half at 5.71 Å. The real crystal's pattern can be another.", "It isn't an altermagnet, since a translation takes one spin's atoms to the other's, which makes the two spins' bands the same at every k-point. None of the orders that were searched is one.", "The remaining notes are on the crystal's structure and ground state.", "The crystal's relaxation began in space group R-3m with 8 atoms in the primitive cell, and didn't keep that symmetry."]}}